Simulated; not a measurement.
{"property": "formation energy and charge levels of a defect in a 2D semiconductor or insulator", "host": "monolayer PtS₂ (1T)", "formula": "PtS2", "defect": "vanadium (V) on a site of Pt", "symbol": "V_Pt", "series": ["Atoms on a site of Pt, in monolayer PtS₂, with what is put in changing", "Monolayers with V on the site of a cation, with the host changing"], "method": "Plane-wave PAW DFT in our DFT code, on a free-standing monolayer that repeats only in its plane, with no symmetry and no vibrations. r²SCAN+rVV10 made 80 rough relaxations in a cell of 36 sites at one k-point, from different sites, remade bonds, random moves and net spins, and from the lowest neutral shapes among 120 relaxations in a learned potential. The search had no starts from the learned potential PET-MAD. In 3,051 other cases its starts gave a neutral form over 0.1 eV (4% of a typical gap) below the other first starts' in 1.0%, and such a form of another defect in 2.4%. That test covered only neutral states. r²SCAN+rVV10 relaxed the lowest few at each charge in the main cell of 75 sites at Γ, and HSE06, which has no dispersion here, relaxed the lowest few of those, and each charge's shape at the next. r²SCAN+rVV10 also tried HSE06's lowest. rev-vdW-DF2 relaxed only r²SCAN+rVV10's lowest, or failing that HSE06's. Each of these three functionals has its own lattice, which is held. Forces were brought under 0.025 eV/Å. The charges from −2 to +2 were tried. The screened hybrid is a single point on HSE06's structure. It is r²SCAN with a share of exact exchange that follows the sheet's calculated screening, from 7% at short range to 100% at long range. Spin–orbit coupling is only in the values that name it, which are single points with any moment along the normal. Each listed charge's lowest state in the main cell was tested by our DFT code's search for lower electronic states. A charged cell is corrected to a lone defect by our own form of the dielectric-slab correction (after Komsa and others, Phys. Rev. X 4, 031044), with r²SCAN+rVV10's static polarisabilities and the far atoms' potentials.", "lab_check_and_known_error": "This kind missed its lab check for levels, sites and ionisation energies, and passed it for the type of doping. The levels were measured by tunnelling in Mo and W dichalcogenides on substrates, while these sheets are free, and are themselves uncertain by 0.1 to 0.35 eV. With spin–orbit shifts added, HSE06's one-electron levels missed 21 measured depths by 0.30 eV on average (14% of the gap, against a mark of 10%), mostly by being shallower, and ordered 87% of clearly different pairs rightly. Its charge transition levels missed 12 by 0.29 eV (15%), the screened hybrid's by 0.27 (14%), and both ordered only 55% rightly. HSE06 had the measured type of doping in 24 of 26 cases, and the site, shape or spin in 10 of 14, some of them measured on thicker crystals, and two hosts' ionisation energies missed by 3% on average. Before doubtful measurements were set aside those were 25 of 29, 10 of 15 and, for three hosts, 6%. No formation energy was checked against a measurement. In r²SCAN+rVV10, and mostly in Mo and W dichalcogenides, a cell about twice as large moved formation energies and levels by 0.02 eV on average (under 1% of the mean energy or gap), though a shallow carrier's can move by 0.2. In that functional VASP repeated 49 formation energies to 0.02 eV on average (0.7% of their mean size), and 99 levels to under 0.01 eV (0.3% of the gap). In 59 cases from across this kind, a search with three times the starts found an HSE06 state that was over 0.1 eV lower (4% of a typical gap) at 10 of 195 charges, by up to 0.85 eV, though at none in a Mo or W dichalcogenide.", "definitions": "A defect counts as named while its guests stay near their sites and no other atom leaves its own by most of a bond. Other defects of the same atoms, such as swaps, weren't searched in full. Charge transition levels are thermodynamic, between the lowest shapes and spins found at each charge, and include the weakly screened energy of charging a sheet in vacuum. Of the band gaps, only the screened hybrid's and G₀W₀'s have that energy too, so a level just beyond another method's edge (a negative depth) can be inside a free sheet's gap. The screened hybrid's depths can be a few tenths of an eV too large, as its gap is mostly wider than G₀W₀'s and lacks spin–orbit coupling. A substrate or a dielectric would narrow the gap, and make donors and acceptors shallower. A carrier spreads over the cell if its mean weight on the outer half of the atoms is over 60% of that on all. A charge that is only such a carrier isn't counted, and a method that doesn't hold a charge has no value for its levels. A defect that is positive at mid-gap acts as a donor, and one that is negative as an acceptor, while a neutral one may still be a deep trap. There two charges are given where a level lies within 0.1 eV, and a neutral defect's spread carrier counts as given up. The screening length is 2π times the in-plane polarisability. One-electron levels are Kohn–Sham eigenvalues above that method's valence band, aligned by the far atoms with no charge correction. They're among the ten bands on either side of the last filled one, less those that spread over the cell. Without spin or spin–orbit coupling each holds two electrons. HSE06's solid reservoirs have r²SCAN+rVV10's cells, which are scaled to its own minimum unless they hold layers, chains or molecules. In a limit that is rich in one of the host's elements, the monolayer sets the other's, and no further compound is considered. A method in which the monolayer is unstable against its elements has no such limits. Heights count from the bent sheet, and nearest atoms are in Å from the defect's middle, with z along the normal. Moments are Hirshfeld's. A small v is a vacancy.", "notes": ["HSE06 suits metals poorly, so its formation energies that rest on metallic Pt are less sure, though the levels don't rest on that. In HSE06, r²SCAN+rVV10 and rev-vdW-DF2 that metal has a cohesion of about 4.9, 6.1 and 5.9 eV an atom.", "HSE06 suits metals poorly, so its formation energies that rest on metallic vanadium are less sure, though the levels don't rest on that. In HSE06, r²SCAN+rVV10 and rev-vdW-DF2 that metal has a cohesion of about 3.5, 4.9 and 5.6 eV an atom.", "V_Pt(+1) is counted, in r²SCAN+rVV10 and the runs that start from it, with a net spin of 0 μB.", "In r²SCAN+rVV10 the level to the charge +2 lies well inside the valence band, and isn't listed.", "In r²SCAN+rVV10 the level to the charge -2 lies well inside the conduction band, and isn't listed.", "In HSE06 the charge +1 is stable over less than 0.15 eV, which is within the method's error."], "host_values": {"lattice_constants_Å": {"HSE06": [3.525], "r²SCAN+rVV10": [3.524], "rev-vdW-DF2": [3.551]}, "bonds_in_HSE06_Å": {"Pt–S": [2.38]}, "band_gap_eV": {"HSE06": 2.69, "screened hybrid": 3.16, "r²SCAN+rVV10": 2.06, "rev-vdW-DF2": 1.76, "r²SCAN+rVV10 with spin–orbit coupling": 2.02, "G₀W₀ from r²SCAN, on HSE06's structure": 3.03}, "valence_band_from_the_vacuum_eV": {"HSE06": -7.02, "screened hybrid": -7.26, "r²SCAN+rVV10": -6.68, "rev-vdW-DF2": -6.56, "r²SCAN+rVV10 with spin–orbit coupling": -6.6}, "static_screening_length_in_r²SCAN+rVV10_Å": 37.1, "carriers_trapped_by_the_perfect_sheet": {"about": "In the same cells and methods, the sheet with no defect was searched for a pair of holes or of electrons that traps itself, from joined atoms and broken bonds, and in HSE06 for a single carrier, from a few distortions. A positive depth means that they are lower trapped than in the band, and a negative one that the state is metastable. No barrier to trapping was calculated, and none of this was checked against a measurement.", "states": [{"carriers": "an electron", "structure_in_HSE06": "No bond is made or broken. The largest moment is 0.37 μB, on Pt.", "transition": "(0/-1)", "below_the_conduction_band_eV": {"HSE06": -0.29, "screened hybrid": 0.0}}, {"carriers": "a hole", "structure_in_HSE06": "No bond is made or broken. The largest moment is 0.27 μB, on S.", "transition": "(+1/0)", "above_the_valence_band_eV": {"HSE06": -0.38}}]}, "formation_energy_eV_per_formula_unit": {"HSE06": -1.43, "r²SCAN+rVV10": -1.1, "rev-vdW-DF2": -0.99}}, "formation_energy_when_neutral_eV": {"from non-magnetic bcc V and fcc Pt": {"HSE06": -1.23, "r²SCAN+rVV10": -1.15, "rev-vdW-DF2": -0.79}, "on the two limits": "They are lower bounds, since a guest's own compounds with the host's elements may form first, which can raise them by several eV.", "Pt-rich, with V from non-magnetic bcc V": {"HSE06": -1.23, "r²SCAN+rVV10": -1.15, "rev-vdW-DF2": -0.79}, "S-rich, with V from non-magnetic bcc V": {"HSE06": -2.66, "r²SCAN+rVV10": -2.25, "rev-vdW-DF2": -1.78}}, "charge_with_the_Fermi_level_at_mid_gap": {"HSE06": "0 or -1", "screened hybrid": "0", "r²SCAN+rVV10": "0", "rev-vdW-DF2": "0"}, "charges_stable_within_the_gap": {"HSE06": [1, 0, -1], "screened hybrid": [1, 0, -1]}, "charge_transition_levels": [{"transition": "(+1/0)", "caution": "Some of these results are doubtful; see the notes after them.", "from_the_vacuum_eV": {"HSE06": -6.92, "screened hybrid": -6.88, "r²SCAN+rVV10": -6.51, "rev-vdW-DF2": -6.24, "r²SCAN+rVV10 with spin–orbit coupling": -6.52}, "above_the_valence_band_eV": {"HSE06": 0.1, "screened hybrid": 0.38, "r²SCAN+rVV10": 0.17, "rev-vdW-DF2": 0.32, "r²SCAN+rVV10 with spin–orbit coupling": 0.08}, "below_the_conduction_band_eV": {"HSE06": 2.59, "screened hybrid": 2.78, "r²SCAN+rVV10": 1.89, "rev-vdW-DF2": 1.44, "r²SCAN+rVV10 with spin–orbit coupling": 1.93}, "notes_on_the_results": {"caution": ["At the charge +1, r²SCAN+rVV10 has another shape or spin than HSE06, and rev-vdW-DF2 starts from that."]}}, {"transition": "(0/-1)", "from_the_vacuum_eV": {"HSE06": -5.6, "screened hybrid": -5.4, "r²SCAN+rVV10": -5.19, "rev-vdW-DF2": -4.96, "r²SCAN+rVV10 with spin–orbit coupling": -5.21}, "above_the_valence_band_eV": {"HSE06": 1.42, "screened hybrid": 1.87, "r²SCAN+rVV10": 1.49, "rev-vdW-DF2": 1.6, "r²SCAN+rVV10 with spin–orbit coupling": 1.39}, "below_the_conduction_band_eV": {"HSE06": 1.27, "screened hybrid": 1.3, "r²SCAN+rVV10": 0.58, "rev-vdW-DF2": 0.16, "r²SCAN+rVV10 with spin–orbit coupling": 0.62}}], "agreement_of_the_methods": "HSE06, r²SCAN+rVV10 and rev-vdW-DF2 agree on the sign of the formation energy from the elements, and span 0.44 eV, or 36% of the largest. HSE06, screened hybrid, r²SCAN+rVV10 and rev-vdW-DF2 agree on its charge at mid-gap, though a level lies close to there. From the vacuum, the 4 functionals' (+1/0) levels span 0.68 eV, or 25% of HSE06's gap. From the vacuum, the 4 functionals' (0/-1) levels span 0.64 eV, or 24% of HSE06's gap.", "states": [{"charge": 1, "method": "HSE06", "net_spin_μB": 2, "structure": "One V lies 0.12 Å along the normal and 0.48 Å sideways from a site of Pt, with 6 S at 2.21, 2.34 (×2), 2.46 (×2) and 2.66 Å and 2 Pt at 3.09 Å.", "largest_moments_μB": ["V 1.10", "S 0.44", "S 0.14", "S 0.14"], "Bader_charges_e": ["V +1.63"], "one_electron_levels_in_the_gap_eV": {"HSE06": ["2.17 (×2): up, empty, 45% on V, 38% on S, 16% on Pt", "2.47: up, empty, 48% on S, 26% on V, 25% on Pt", "2.67: up, empty, 58% on S, 34% on Pt, 8% on V", "0.90: down, empty, 84% on S, 11% on Pt, 5% on V", "2.50 (×2): down, empty, 55% on S, 33% on Pt, 12% on V"], "r²SCAN+rVV10 with spin–orbit coupling": ["0.08 (×2): filled", "0.89 (×2): empty", "1.07 (×2): empty", "1.33 (×2): empty", "1.76 (×2): empty", "1.87 (×2): empty", "1.97 (×4): empty"]}, "charge_correction_eV": 0.8, "nearest_atoms": ["V 0.00 0.00 0.15", "S -2.06 1.19 -1.04", "S 1.48 -0.86 1.54", "S -0.38 2.20 1.18", "S -2.09 -0.77 1.18", "S -0.38 -1.81 -1.29", "S 1.38 1.24 -1.29", "Pt 1.34 -2.79 0.06", "Pt 3.08 0.23 0.06", "Pt -3.92 0.24 0.01", "Pt -2.17 3.28 0.01", "Pt 1.35 3.27 -0.03", "Pt -2.16 -2.80 -0.03"], "next_states_found": [{"higher_by_eV": {"HSE06": 0.06}, "net_spin_μB": 0, "structure": "One V lies 0.40 Å sideways from a site of Pt, with 6 S at 2.24 (×2), 2.35 (×2) and 2.54 (×2) Å and 3 Pt at 3.06 and 3.29 (×2) Å."}]}, {"charge": 0, "method": "HSE06", "net_spin_μB": 1, "structure": "One V lies 0.06 Å along the normal and 0.31 Å sideways from a site of Pt, with 6 S at 2.27, 2.37 (×2), 2.46 (×2) and 2.54 Å and 2 Pt at 3.21 Å.", "largest_moments_μB": ["V 1.14"], "Bader_charges_e": ["V +1.68"], "one_electron_levels_in_the_gap_eV": {"HSE06": ["0.07: up, filled, 78% on S, 20% on Pt", "0.21: up, filled, 86% on S, 11% on Pt", "2.14: up, empty, 57% on V, 30% on S, 13% on Pt", "2.20: up, empty, 58% on V, 29% on S, 13% on Pt", "2.66: up, empty, 59% on S, 35% on Pt, 6% on V", "0.07: down, filled, 78% on S, 20% on Pt", "0.16: down, filled, 87% on S, 11% on Pt", "2.57: down, empty, 51% on S, 33% on Pt, 16% on V", "2.65: down, empty, 52% on S, 34% on Pt, 15% on V"], "r²SCAN+rVV10 with spin–orbit coupling": ["0.10 (×2): filled", "0.17 (×2): filled", "0.39: filled", "1.35: empty", "1.44: empty", "1.85: empty", "1.94 (×2): empty"]}, "nearest_atoms": ["V 0.00 0.00 0.08", "S -1.93 1.11 -1.15", "S 1.55 -0.90 1.47", "S -1.98 -0.89 1.23", "S -0.23 2.16 1.23", "S 1.50 1.19 -1.31", "S -0.28 -1.90 -1.31", "Pt 3.21 0.16 0.03", "Pt 1.46 -2.86 0.03", "Pt -2.00 3.17 0.02", "Pt -3.74 0.14 0.02", "Pt 1.49 3.20 -0.02", "Pt -2.02 -2.90 -0.02"], "next_states_found": [{"higher_by_eV": {"HSE06": 0.09}, "net_spin_μB": 1, "structure": "One V lies on a site of Pt, with 6 S at 2.40 Å."}, {"higher_by_eV": {"HSE06": 0.6}, "net_spin_μB": 3, "structure": "One V lies on a site of Pt, with 6 S at 2.45 (×4) and 2.48 (×2) Å."}]}, {"charge": -1, "method": "HSE06", "net_spin_μB": 2, "structure": "One V lies on a site of Pt, with 6 S at 2.45 Å.", "largest_moments_μB": ["V 1.86"], "Bader_charges_e": ["V +1.60"], "one_electron_levels_in_the_gap_eV": {"HSE06": ["0.16: up, filled, 88% on S, 10% on Pt", "0.29 (×2): up, filled, 76% on S, 20% on Pt", "0.34 (×2): up, filled, 44% on S, 44% on V, 12% on Pt", "0.12: down, filled, 88% on S, 11% on Pt", "0.28 (×2): down, filled, 77% on S, 20% on Pt"], "r²SCAN+rVV10 with spin–orbit coupling": ["0.01 (×2): filled", "0.09 (×2): filled", "0.27 (×2): filled", "0.39 (×2): filled", "0.88: filled", "0.92: filled", "1.78: empty"]}, "charge_correction_eV": 0.83, "nearest_atoms": ["V 0.00 0.00 0.00", "S -1.81 1.05 -1.27", "S 0.00 2.09 1.27", "S 1.81 1.05 -1.27", "S 1.81 -1.05 1.27", "S -1.81 -1.05 1.27", "S 0.00 -2.09 -1.27", "Pt -3.52 0.00 0.00", "Pt 3.52 0.00 0.00", "Pt -1.76 -3.05 0.00", "Pt -1.76 3.05 0.00", "Pt 1.76 -3.05 0.00", "Pt 1.76 3.05 0.00"]}], "lowest_neutral_shapes_of_the_search": [{"method": "r²SCAN+rVV10, roughly, in the small cell", "above_the_lowest_eV": 0.0, "net_spin_μB": 1, "structure": "One V lies 0.08 Å along the normal and 0.36 Å sideways from a site of Pt, with 6 S at 2.27, 2.36 (×2), 2.46 (×2) and 2.60 Å and 2 Pt at 3.17 Å."}, {"method": "r²SCAN+rVV10, roughly, in the small cell", "above_the_lowest_eV": 0.14, "net_spin_μB": 1, "structure": "One V lies on a site of Pt, with 6 S at 2.40 (×2) and 2.42 (×4) Å."}], "run_times": ["r²SCAN+rVV10 single point in our DFT code (36 atoms): 13 s on 4 vCPUs (AMD EPYC).", "r²SCAN+rVV10 rough relaxations of the search, up to eight in turn, in our DFT code, 20 runs (36 atoms): 41 to 1,010 s each on 4 vCPUs (AMD EPYC 9755).", "relaxations with a learned potential, and not DFT (36 atoms): 2 s on one shared H100.", "r²SCAN+rVV10 single point in our DFT code, 5 runs (75 atoms): 23 to 193 s each on 16 vCPUs (AMD EPYC, AMD EPYC 9755).", "r²SCAN+rVV10 relaxation in our DFT code, 10 runs (75 atoms): 124 to 326 s each on 16 vCPUs (AMD EPYC 9755, AMD EPYC 9845).", "HSE06 single point in our DFT code (75 atoms): 12 s on one H200.", "HSE06 relaxation in our DFT code, 10 runs (75 atoms): 13 to 17 s each on one H100.", "HSE06 search for a lower electronic state in our DFT code, 5 runs (75 atoms): 28 to 42 s each on one H100.", "r²SCAN+rVV10 search for a lower electronic state in our DFT code, 3 runs (75 atoms): 315 to 368 s each on 16 vCPUs (AMD EPYC 9755).", "screened hybrid single point in our DFT code (75 atoms): 20 s on one H200.", "screened hybrid single point with a search for a lower electronic state in our DFT code, 3 runs (75 atoms): 61 to 78 s each on one H100.", "rev-vdW-DF2 single point in our DFT code (75 atoms): 12 s on 16 vCPUs (AMD EPYC).", "rev-vdW-DF2 relaxation with a search for a lower electronic state in our DFT code, 3 runs (75 atoms): 69 to 190 s each on 16 vCPUs (AMD EPYC 9755).", "r²SCAN+rVV10 spin–orbit single point in our DFT code (75 atoms): 12 s on one H200.", "r²SCAN+rVV10 spin–orbit single point with a search for a lower electronic state in our DFT code, 3 runs (75 atoms): 18 to 24 s each on one H100."]}